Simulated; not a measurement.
{"formula": "Ac2MgRhO6", "space_group": "P2_1/c", "property": "magnetic ground state among collinear orders", "method": {"name": "r²SCAN", "program": "dft", "known_error": "On oxides and halides that come out as metals without a U in our tests, it told rightly whether a magnet has a net moment or is an antiferromagnet in 25 of 44, and gave moments to 32 of 38 that have no magnetic order."}, "notes": ["The moments are spins alone, and a site's is that within a sphere whose radius is about 0.4 of its atom's shortest bond. That holds only a third to three quarters of a 4d or 5d ion's spin.", "A label such as O1 counts that element's sites, in the structure's order.", "The values with spin–orbit coupling rest on a further run, with no atom moved and the spins started along c. All the others leave it out.", "Without a U, r²SCAN can turn an insulating oxide or halide with moments into a metal.", "The magnetic orders were compared without spin–orbit coupling, which is strong on Rh, and can change which is lowest.", "r²SCAN can give a metal moments that are too large, or that the real one lacks, and can choose the wrong order."], "caution": "Some of these results are doubtful; see the notes after them.", "structure": {"cell": {"a": 5.72, "b": 5.638, "c": 9.767, "beta": 125.91}, "sites": [["Mg", "2a", 0, 0, 0], ["Rh", "2d", 0.5, 0, 0.5], ["Ac", "4e", 0.253, 0.0059, 0.75], ["O", "4e", 0.1976, 0.0009, 0.2538], ["O", "4e", 0.2753, 0.7419, 0.0324], ["O", "4e", 0.2907, 0.2479, 0.0292]], "relaxed_in": "r²SCAN", "starting_structure": "a calculated one from the Alexandria database"}, "values": {"magnetic_order": "ferromagnetic", "kind_of_order_is_decided_in_this_method": true, "net_moment_μB_per_formula_unit": 1.0, "magnetisation_T": 0.091, "site_moments_μB": {"Rh": 0.52, "O1": 0.08, "O3": 0.07}, "spin_polarisation_at_fermi_level_percent": -100, "whole_band_gap_of_the_insulating_spin_eV": 2.41, "with_spin_orbit": {"sizes_of_spin_moments_μB": {"Rh": 0.51}, "net_spin_moment_μB_per_formula_unit": 0.98}, "without_it_on_the_same_k_points": {"sizes_of_spin_moments_μB": {"Rh": 0.52}, "net_spin_moment_μB_per_formula_unit": 1.0}, "list_of_orders": [{"order": "parallel spins", "energy_meV_per_magnetic_atom": 0}, {"order": "spins opposed in 2/5 of the Rh–Rh pairs at 5.64 Å and all at 5.72 Å", "energy_meV_per_magnetic_atom": 5.9}, {"order": "spins opposed in 2/5 of the Rh–Rh pairs at 5.64 Å and none at 5.72 Å", "energy_meV_per_magnetic_atom": 6.1}, {"order": "spins opposed in 3/5 of the Rh–Rh pairs at 5.64 Å and half at 5.72 Å", "energy_meV_per_magnetic_atom": 7.9}]}, "ground_state": {"method": "r²SCAN", "program": "dft", "energy_above_hull_meV_per_atom": 0}, "notes_on_the_results": {"notes": ["By their coarse meshes of k-points, the list's energies can be several meV off.", "The polarisation is averaged over about 0.1 eV, and is negative since it favours the minority spin.", "This is the lowest state found from ten collinear starts. The list's distances and energies, per Rh, are from rougher runs with fewer k-points, on the structure relaxed from parallel spins. With the two compared states relaxed and with the full k-points, the best other state lies 5.4 meV per Rh higher. The list leaves out further states, from +8.6 up.", "It is a half-metal, with its gap in the majority spin."]}}